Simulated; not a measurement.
{"formula": "RbTi2(PO4)3", "space_group": "R-3c", "property": "the elastic constants, and the bulk, shear and Young's moduli", "method": {"name": "small strains, starting from the crystal as relaxed in RPBE", "program": "our DFT code", "run_in": "RPBE", "as_run": ["Our DFT code strained the relaxed crystal, in RPBE."], "in_general": "The cell is strained slightly along each independent direction, its atoms are relaxed, and the elastic constants are read from the stresses, in the ground state's own method and magnetic order. The moduli are Hill's means for a dense polycrystal at 0 K. They say how a perfect crystal gives at first, and nothing of when it yields or breaks. Our DFT code, VASP or ABINIT gives the forces and stresses, and our own scripts fit the constants to them. Outside our DFT code they also relax the atoms, and they correct VASP's stress for its cutoff."}, "notes": ["Our DFT code strained the relaxed crystal, in RPBE."], "structure": {"cell": {"a": 8.516, "c": 23.994}, "sites": [["Rb", "6b", 0, 0, 0], ["Ti", "12c", 0, 0, 0.1515], ["P", "18e", 0.2804, 0, 0.25], ["O", "36f", 0.0311, 0.2012, 0.8985], ["O", "36f", 0.0611, 0.2104, 0.1992]], "relaxed_in": "RPBE", "starting_structure": "a measured one from the Crystallography Open Database"}, "values": {"bulk_modulus_in_GPa": 106, "shear_modulus_in_GPa": 55, "Young's_modulus_in_GPa": 140}, "notes_on_the_results": {"notes": ["Elastic constants in GPa (atoms relaxed under strains of about 1%, x along a and y in the plane of a and b): C₁₁ = 155, C₁₂ = 59.8, C₁₃ = 85.2, C₃₃ = 201, C₄₄ = 69.9, C₁₄ = −6.6.", "A polycrystal, by Hill's mean: bulk modulus 106 GPa, shear modulus 54.6 GPa, Young's modulus 140 GPa, Poisson's ratio 0.28."]}, "run_times": {"this_calculation": ["Our DFT code, RPBE relaxation in a fixed cell for the elastic constants, 5 runs (36 atoms, 50 k-points): from 7 s (2 steps) to 54 s (6 steps) on 16 vCPUs, summing to 2.3 min."]}}